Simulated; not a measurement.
{"formula": "Ba4PoO6", "space_group": "R-3c", "property": "Bader charges", "method": {"name": "r²SCAN, with Bader's analysis of the density", "program": "our DFT code", "known_error": "In our tests on over 100 crystals, our DFT code's and VASP's mean charges of an element differed by 0.01 e in the median, and by about 0.3 e at most, in perchlorates, where our DFT code's match a calculation with all the electrons."}, "notes": ["Sites are numbered by element in the order of the structure's list, and are given only where an element's atoms differ by 0.05 e or more.", "A Bader charge is not an oxidation state: in a salt it's usually smaller, and in an alloy it also counts how the atoms share the space.", "Our own script averages the atoms' charges, and gives any maximum of the density on a bond between two like atoms of a non-metal or metalloid to those atoms.", "The values leave out spin–orbit coupling.", "The remaining notes are on the crystal's structure and ground state.", "Nearly all the compounds of Po from which the hull is built are copies of like elements' compounds, so a missing competing phase is likelier than usual.", "Without spin–orbit coupling, the gap in r²SCAN of a compound of Pb, Bi or Po can be far wider than the real one, as it is in PbTe and Bi₂Te₃.", "With spin–orbit coupling a gap in r²SCAN is usually too narrow, so it needn't be nearer the real one than the gap without."], "structure": {"cell": {"a": 10.622, "c": 13.024}, "sites": [["Ba", "6a", 0, 0, 0.25], ["Ba", "18e", 0.3581, 0, 0.25], ["Po", "6b", 0, 0, 0], ["O", "36f", 0.0274, 0.1867, 0.3972]], "relaxed_in": "r²SCAN", "starting_structure": "a guess, made by putting other elements into another crystal's structure, with its cell estimated from like compounds, by learned potentials and a fit to DFT's volumes"}, "values": {"mean_charges_e": {"Ba": 1.53, "Po": 2.15, "O": -1.38}, "charges_of_unlike_sites_e": {"Ba1": 1.47, "Ba2": 1.54}, "mean_basin_volumes_Å3": {"Ba": 24.8, "Po": 15.3, "O": 16.3}}, "ground_state": {"method": "r²SCAN", "program": "our DFT code", "energy_above_hull_meV_per_atom": 8, "magnetic_order": "none"}, "run_times": {"this_property": ["Our DFT code, r²SCAN single point with Bader charges (22 atoms, 108 k-points): 60 s on 4 vCPUs (Intel Xeon)."]}}